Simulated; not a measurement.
{"material": "amorphous Ge₄₇Se₅₃", "family": "selector and phase-change alloys", "design": {"base": "Se", "second": "Ge", "second_percent": 47, "third": null, "third_percent": 0, "fourth": null, "fourth_percent": 0}, "nominal_atomic_percent": {"Ge": 47.0, "Se": 53.0}, "method": "One cell of this glass, which learned potentials quenched from the melt and DFT then relaxed. One cell's values scatter about the glass's. The melts were cooled under a load, which was chosen to bring six trial glasses near their measured densities. So fast a quench leaves more disorder than a real glass has, and the composition may really crystallise or unmix. VASP then calculated the cells in r²SCAN+rVV10 at one k-point, without spin. A cell counts as relaxed if no force is over 0.15 eV/Å. A learned potential proposes how the ions follow a strain or a field, and directions in which it slides are pinned. That can leave one cell's modulus a fifth too high. The moduli are Voigt's averages, an upper bound. Neighbours are counted within 0.4 Å of the sum of their covalent radii but not across four-membered rings, and their means are over the atoms. The mean bond length averages each kind of bond's median. The formation energy is from the elements' crystals and molecules, whose runs had their own cutoff and k-meshes, with no correction. The electrons' responses are plain r²SCAN's. The spectrum is of independent electrons on a finer mesh, with the empty bands raised by HSE06's shift. Tauc's line is fitted where α is 100,000 to 400,000 per cm. The index is at 1550 nm, from that spectrum alone. The index leaves out the defects' absorption, below the Tauc gap or under 0.25 eV in r²SCAN. A nearly gapless cell's index can be a fifth from the others'.", "check_against_measurements": {"summary": "Against measurements on chalcogenide films and glasses, this method's mean error, and its root-mean-square error in a change, were: density 3% low and 4% (32 cases, and 1 with no value); Young's modulus 14% low and 20% (32 cases); index 7% high and 11% (18 cases); dielectric constant κ 4% high and 24% (8 cases, and 2 with no value); Tauc gap 22% low and 29% (27 cases). Over amorphous materials of all sorts, they were 1% high and 2% for 50 bond lengths, and 1% high and 13% for 53 coordination numbers. Between like materials the Tauc gap did no better than predicting no change. There were too few cases to judge dielectric constant κ. No formation energy or thermal conductivity was compared.", "properties": {"density": {"bar": "met", "least_change_taken_as_resolved": "10%"}, "Young's modulus": {"bar": "missed, with an error in a change of 20%, against a bar of 13% and 44% for predicting no change", "least_change_taken_as_resolved": "22%"}, "refractive index": {"bar": "missed, with an error in a change of 11%, against a bar of 3.5% and 22% for predicting no change", "least_change_taken_as_resolved": "13%"}, "mean bond length": {"bar": "missed, with an error in a change of 2.7% among films, against a bar of 2% and 22% for predicting no change", "least_change_taken_as_resolved": "4%"}, "mean coordination number": {"bar": "missed, with an error in a change of 13% (15% among films), against a bar of 10% and 69% for predicting no change", "least_change_taken_as_resolved": "17%"}}, "failed": {"Tauc gap, between like materials": "an error in a change of 29%, against a bar of 9% and 24% for predicting no change"}}, "atoms_in_the_cell": {"Ge": 47, "Se": 53}, "density_g_per_cm3": 4.638, "youngs_modulus_gpa": 22.46, "mean_coordination": 2.92, "mean_bond_length_angstrom": 2.494, "formation_energy_ev_per_atom": -0.133, "static_dielectric_constant": 19.278, "refractive_index": 3.207, "tauc_gap_ev": 1.124, "bulk_modulus_gpa": 19.326, "shear_modulus_gpa": 8.597, "electronic_dielectric_constant": 9.412, "hse06_gap_between_levels_at_gamma_ev": 0.891, "failures": [], "structure_from_the_learned_potential": {"cubic_cell_side_angstrom": 13.938, "positions_angstrom": {"Ge": [[1.113, 1.12, 1.453], [10.159, 8.566, 3.056], [1.579, 0.865, 12.999], [13.414, 0.605, 11.766], [13.82, 12.951, 2.601], [7.081, 9.81, 8.785], [10.546, 3.311, 8.55], [6.6, 5.061, 6.849], [11.659, 11.3, 6.478], [4.016, 8.313, 9.92], [2.511, 2.973, 10.222], [1.675, 10.713, 12.591], [12.879, 2.989, 5.793], [8.938, 0.316, 0.862], [5.521, 1.751, 8.507], [6.325, 10.829, 4.698], [0.982, 5.094, 13.805], [4.116, 2.535, 5.027], [13.064, 0.118, 9.333], [8.026, 9.19, 0.376], [10.806, 11.796, 10.304], [6.497, 13.388, 7.521], [12.165, 13.074, 13.318], [8.358, 5.688, 2.618], [9.428, 11.826, 5.531], [6.556, 0.625, 3.452], [7.352, 12.188, 2.799], [11.051, 7.029, 13.893], [0.497, 4.364, 9.577], [0.2, 9.306, 9.401], [3.006, 4.935, 7.404], [11.645, 2.98, 0.401], [13.312, 13.091, 7.071], [3.675, 7.351, 13.741], [9.627, 6.402, 10.144], [7.255, 7.863, 12.185], [7.131, 4.391, 10.944], [0.186, 7.715, 11.579], [1.055, 10.69, 5.159], [3.977, 8.676, 6.437], [4.124, 13.16, 10.446], [7.922, 0.739, 10.989], [3.436, 1.605, 2.221], [9.69, 9.786, 9.362], [10.582, 5.61, 5.712], [6.826, 3.015, 0.997], [2.61, 9.076, 2.617]], "Se": [[10.319, 3.115, 6.016], [12.758, 0.573, 5.267], [0.008, 3.289, 1.597], [7.808, 2.654, 9.145], [1.528, 12.132, 6.957], [2.653, 6.125, 1.497], [12.716, 10.507, 4.48], [4.86, 8.972, 4.09], [3.511, 0.379, 4.297], [7.695, 8.155, 2.547], [2.269, 2.932, 6.444], [2.13, 11.551, 3.199], [6.871, 11.281, 0.669], [7.497, 12.177, 9.297], [9.689, 11.779, 3.165], [11.303, 9.249, 7.61], [10.849, 6.096, 2.412], [5.785, 6.361, 13.447], [13.169, 2.656, 8.374], [8.193, 6.16, 5.206], [10.647, 13.859, 9.109], [7.363, 6.542, 9.474], [11.516, 0.589, 1.22], [2.58, 6.87, 11.66], [3.623, 9.689, 0.308], [10.596, 8.345, 11.077], [8.515, 2.041, 2.659], [13.161, 5.476, 11.228], [6.285, 2.72, 5.913], [13.531, 11.525, 0.531], [5.459, 1.168, 11.154], [2.422, 0.772, 9.338], [1.606, 8.468, 5.673], [4.367, 6.116, 5.874], [8.153, 9.844, 5.951], [9.504, 4.726, 11.734], [10.072, 12.238, 12.553], [5.741, 9.579, 11.262], [4.027, 3.781, 3.038], [11.022, 5.826, 8.287], [13.563, 7.612, 0.027], [4.257, 4.43, 9.392], [12.159, 2.54, 11.932], [10.475, 9.41, 0.662], [3.06, 12.895, 12.799], [2.47, 10.257, 10.017], [1.034, 6.091, 8.028], [13.237, 11.45, 10.454], [5.398, 0.828, 1.042], [4.972, 11.876, 6.361], [2.745, 2.94, 12.585], [8.472, 2.149, 13.156], [8.298, 13.867, 5.93]]}}, "structure_relaxed_by_dft": {"cubic_cell_side_angstrom": 13.96, "positions_angstrom": {"Ge": [[1.066, 1.1, 1.425], [10.309, 8.623, 3.032], [1.517, 0.781, 12.977], [13.357, 0.581, 11.745], [13.874, 12.941, 2.625], [7.288, 9.763, 8.506], [10.426, 3.485, 8.664], [6.726, 5.096, 6.881], [11.798, 11.476, 6.445], [4.068, 8.259, 10.004], [2.481, 2.947, 10.267], [1.622, 10.621, 12.58], [12.814, 3.179, 5.905], [8.889, 0.36, 0.938], [5.481, 1.688, 8.418], [6.407, 10.809, 4.556], [1.006, 5.213, 13.945], [4.074, 2.562, 5.022], [13.037, 0.302, 9.257], [8.104, 9.202, 0.268], [10.891, 11.784, 10.283], [6.519, 13.402, 7.414], [12.165, 13.06, 13.339], [8.382, 5.729, 2.494], [9.561, 11.88, 5.46], [6.603, 0.537, 3.609], [7.476, 12.233, 2.693], [11.064, 6.934, 13.921], [0.52, 4.406, 9.694], [0.202, 9.267, 9.477], [3.057, 5.018, 7.482], [11.642, 2.984, 0.386], [13.427, 13.303, 7.003], [3.7, 7.382, 13.908], [9.429, 6.448, 10.173], [7.253, 7.749, 12.211], [7.077, 4.223, 11.041], [0.242, 7.742, 11.722], [1.19, 10.813, 5.205], [4.194, 8.791, 6.495], [4.051, 13.152, 10.421], [7.829, 0.588, 11.069], [3.4, 1.519, 2.221], [9.806, 9.813, 9.215], [10.519, 5.553, 5.698], [6.609, 2.857, 0.939], [2.576, 9.11, 2.615]], "Se": [[10.238, 3.075, 6.14], [13.126, 0.828, 5.183], [13.917, 3.302, 1.584], [7.776, 2.48, 9.195], [1.596, 12.281, 7.005], [2.607, 6.279, 1.703], [12.89, 10.562, 4.501], [4.91, 8.951, 4.053], [3.339, 0.422, 4.367], [7.841, 8.23, 2.507], [2.218, 3.119, 6.389], [2.195, 11.651, 3.17], [6.964, 11.321, 0.57], [7.485, 12.12, 9.179], [9.815, 11.705, 3.099], [11.532, 9.378, 7.543], [10.906, 6.071, 2.397], [5.798, 6.391, 13.738], [13.057, 2.781, 8.457], [8.188, 6.178, 5.089], [10.658, 13.825, 9.02], [7.121, 6.387, 9.558], [11.529, 0.577, 1.209], [2.631, 6.825, 11.815], [3.622, 9.739, 0.364], [10.448, 8.409, 11.071], [8.387, 2.105, 2.697], [13.179, 5.502, 11.33], [6.257, 2.727, 5.941], [13.587, 11.535, 0.547], [5.392, 1.094, 11.215], [2.308, 0.774, 9.366], [1.754, 8.624, 5.872], [4.459, 6.172, 5.97], [8.269, 9.89, 5.928], [9.447, 4.717, 11.735], [10.099, 12.181, 12.519], [5.735, 9.515, 11.326], [4.064, 3.72, 2.972], [10.851, 6.028, 8.26], [13.576, 7.522, 0.168], [4.257, 4.384, 9.455], [12.052, 2.498, 11.933], [10.592, 9.358, 0.597], [2.996, 12.827, 12.813], [2.47, 10.21, 10.039], [1.081, 6.162, 8.181], [13.306, 11.451, 10.462], [5.322, 0.623, 1.081], [5.027, 11.911, 6.179], [2.678, 2.851, 12.619], [8.356, 2.077, 13.153], [8.372, 13.9, 5.836]]}}, "run_times": ["melt and quench on a learned NEP in LAMMPS, and an anneal on PET-MAD-S 1.6, 6 runs (100 atoms): 844 to 1,565 s each on 4 vCPUs (AMD EPYC).", "r²SCAN+rVV10 relaxation in VASP, 6 runs (100 atoms): 319 to 1,264 s each on 16 vCPUs (AMD EPYC, Intel Xeon).", "r²SCAN response to a field in VASP, 4 runs (100 atoms): 2,264 to 3,148 s each on 16 vCPUs (AMD EPYC).", "r²SCAN+rVV10 force constants in VASP, 4 runs (100 atoms): 411 to 595 s each on 16 vCPUs (AMD EPYC, Intel Xeon).", "r²SCAN+rVV10 elastic constants in VASP, 6 runs (100 atoms): 568 to 1,225 s each on 16 vCPUs (AMD EPYC, Intel Xeon).", "HSE06 levels in VASP, 4 runs (100 atoms): 133 to 157 s each on 16 vCPUs (AMD EPYC, Intel Xeon).", "r²SCAN optical spectrum in VASP, 4 runs (100 atoms): 314 to 632 s each on 16 vCPUs (AMD EPYC, Intel Xeon)."]}